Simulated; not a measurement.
{"formula": "Al2SbAs", "space_group": "I-42d", "property": "pair of antisites", "of": {"defect": "As and Sb on each other's sites", "charge": 0}, "method": {"name": "r²SCAN+rVV10 supercell, relaxed in a fixed cell", "program": "dft", "known_error": "It wasn't checked against measurement; in our tests larger cells changed it by up to 0.52 eV, and may change it by more where the two atoms aren't neighbours or leave their sites."}, "notes": ["Two nearby atoms of unlike elements, from among Al, As and Sb, were exchanged in a supercell of 64 atoms that repeats every 11.8 Å, and all atoms were relaxed in the fixed cell.", "Only the neutral defect was calculated, though in a crystal with a gap a charged one may cost less.", "The values leave out spin–orbit coupling.", "The remaining notes are on the crystal's structure and ground state.", "The gap in r²SCAN+rVV10 is typically 20 to 30% too narrow, by our tests.", "With spin–orbit coupling a gap in r²SCAN+rVV10 is usually too narrow, so it needn't be nearer the real one than the gap without."], "structure": {"cell": {"a": 5.914, "c": 11.784}, "sites": [["Al", "8d", 0.2763, 0.25, 0.125], ["Sb", "4a", 0, 0, 0], ["As", "4b", 0, 0, 0.5]], "relaxed_in": "r²SCAN+rVV10", "starting_structure": "a calculated one from the Alexandria database"}, "values": {"energy_to_exchange_two_nearby_atoms_eV": 0.15}, "ground_state": {"method": "r²SCAN+rVV10", "program": "dft", "energy_above_hull_meV_per_atom": 18, "magnetic_order": "none"}, "notes_on_the_results": {"notes": ["The cheapest pair is As–Sb (4.17 Å), whose exchange takes 0.15 eV.", "The mean distance to the atoms that were nearest to each site goes from 2.47 to 2.63 Å with Sb on As's site (4 Al) and from 2.65 to 2.50 Å with As on Sb's site (4 Al).", "The crystal's gap in r²SCAN+rVV10 is 1.52 eV, and the swap leaves no level deep in it, and no free electrons or holes.", "A learned potential (PET-OMat) gave DFT its first guess, and found no other low minimum by pushing the atoms around this pair, leaving aside any in which it goes back. Further pairs were relaxed only with that potential, which puts Al–Sb (2.65 Å) and Al–As (2.47 Å) higher, though it can misrank them."]}, "run_times": {"this_property": ["The learned potential PET-OMat, relaxations of a supercell with an antisite pair (64 atoms, 3 defect positions): 20 s on 16 vCPUs (Intel Xeon).", "r²SCAN+rVV10 relaxation in a fixed cell, 2 runs (64 atoms, 9 k-points, 4 steps): 43 s each on 16 vCPUs (AMD EPYC).", "r²SCAN+rVV10 single point, 3 runs (64 atoms): from 44 s (16 k-points) to 2.1 min (9 k-points, spin-polarised) on 16 vCPUs (AMD EPYC), summing to 3.8 min.", "r²SCAN+rVV10 single point, 2 runs (8 atoms): 7 s (72 k-points) and 9 s (128 k-points) on 4 vCPUs (Intel Xeon 6975P-C).", "Together these used 90 vCPU-minutes.", "Its runs, timed or not, include those on the perfect crystal."]}}